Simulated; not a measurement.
{"formula": "Ba5Sb2O2", "space_group": "C2/m", "property": "effective masses", "method": {"name": "r²SCAN+rVV10 without spin–orbit coupling or phonons, as the bare bands' conductivity masses, averaged over each edge's carriers at 300 K", "program": "The DFT code and BoltzTraP2 26.3.1", "known_error": "In our tests against HSE06 with spin–orbit coupling, r²SCAN's mean masses were 8% off for the electrons of 12 semiconductors and 13% off for the holes of nine, which were mostly too light."}, "notes": ["A carrier's mass is the harmonic mean over directions.", "The distance to the next band is the least at one k-point, among the states within 0.1 eV of the edge.", "Spin–orbit coupling on its heavy atoms can change the masses markedly.", "Coordinates of k are in the reciprocal axes of the conventional cell.", "The remaining notes are on the crystal's structure and ground state.", "The gap in r²SCAN+rVV10 is typically 20 to 30% too narrow, by our tests."], "caution": "Some of these results are doubtful; see the notes after them.", "structure": {"cell": {"a": 14.133, "b": 5.565, "c": 7.988, "beta": 106.33}, "sites": [["Ba", "2a", 0, 0, 0], ["Ba", "4i", 0.145, 0, 0.5697], ["Ba", "4i", 0.3307, 0, 0.1038], ["Sb", "4i", 0.3993, 0, 0.7032], ["O", "4i", 0.1601, 0, 0.8885]], "relaxed_in": "r²SCAN+rVV10", "starting_structure": "a calculated one from the Alexandria database"}, "values": {"electron_mass_mₑ": 0.96, "electron_masses_by_direction_mₑ": {"at 19° from [101]": 0.53, "at 13° from [10−1]": 1.0, "along b": 4.0}, "electron_density_of_states_mass_mₑ": 1.8, "effective_density_of_conduction_states_at_300_K_per_cm3": 6e+19, "conduction_bottom_at": "near k = (1, 0.18, 0)", "distance_to_the_next_conduction_band_eV": 0.2, "hole_mass_mₑ": 1.9, "hole_masses_by_direction_mₑ": {"along c": 0.8, "along b": 5.2, "normal to the bc plane": 7.0}, "hole_density_of_states_mass_mₑ": 3.9, "effective_density_of_valence_states_at_300_K_per_cm3": 2e+20, "valence_top_at": "near k = (0, 0.5, 0)", "distance_to_the_next_valence_band_eV": 0.14}, "ground_state": {"method": "r²SCAN+rVV10", "program": "dft", "energy_above_hull_meV_per_atom": 95, "magnetic_order": "none"}, "notes_on_the_results": {"notes": ["HSE06 puts the conduction bottom at zone-boundary point k = (1, 0, 0), so the electrons' masses may differ from these.", "The remaining notes are on the crystal's structure and ground state.", "Another structure of this formula, one from Alexandria in space group P4/mmm, lies 53 meV per atom below the crystal."]}, "run_times": {"this_property": ["r²SCAN+rVV10 single point with band energies, 5 runs (9 atoms, 36 k-points): from 9 s (bands at 57 k-points) to 18 s (bands at 284 k-points) on 16 vCPUs (AMD EPYC), summing to 69 s.", "r²SCAN+rVV10 single point with band energies (9 atoms, 36 k-points, bands at 2 k-points): 11 s on 4 vCPUs (AMD EPYC).", "BoltzTraP2, band interpolation and Boltzmann transport (9 atoms, 5 bands, 569 irreducible k-points): 6 s on 4 vCPUs (AMD EPYC).", "Together these used 20 vCPU-minutes."]}}